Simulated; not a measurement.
{"property": "core-level binding energies and their shifts (XPS)", "surface": "bare Ta(110)", "species": "HF (hydrogen fluoride), after a reaction on the surface. It is split into F (bonded to the surface's Ta) and H (bonded to the surface's Ta). Within the adsorbate 1 F–H bond opened.", "structure_from": "r²SCAN+rVV10 in our DFT code relaxed it, after a search with a learned potential. That search was for the whole adsorbate and met this product on the way, so other products may lie lower, and the barrier to it wasn't calculated. In that functional it lies at -3.36 eV from the clean slab and the free adsorbate.", "series": ["Core levels of the products of the adsorption of the hydrides of C, N, O and F on bare Ta(110), changing the element", "Core levels of the products of the adsorption of the hydrogen halides on bare Ta(110), changing the halogen", "Core levels of the products of the adsorption of fluorinating gases on bare Ta(110), changing the gas", "Core levels of the products of the adsorption of HF on the close-packed faces of bare metals, changing the metal"], "slab": "The slab was cut from the bulk crystal, with 4 atomic layers. The lowest 2 are held at the bulk's places. Here its cell has 64 Ta, F and H in all, on 1.23 nm², which makes 0.81 of the added species per nm².", "definition": "A binding energy is the energy that takes one electron out of that atom's core shell, with the other electrons relaxed and the nuclei held, as in the main line of an X-ray photoelectron spectrum (XPS). It counts from the Fermi level. For a shift from a gas, the clean face's work function is added. A shift is this line less the other, so that a positive one is a higher binding energy. Its initial-state part is the change in the depth of the shell's Kohn–Sham level without a hole, and its final-state part is the rest, which is negative where the hole is better screened. Satellites, multiplets and vibrations are left out.", "method": "Plane-wave PAW DFT in VASP 6.6.1, in r²SCAN, RPBE and PBEsol, all on that one structure, with a cutoff of 450 eV, real-space projectors, Gaussian smearing of 0.15 eV, a shifted 3×3 mesh, and the Coulomb kernel cut off across the vacuum. The PAW files are Ta_pv, F and H. Each energy is the difference of two self-consistent total energies, with and without the hole (ΔSCF). The hole is spherical and has no spin, and the rest of the core is frozen. The runs have no spin. The electron goes to the Fermi level. Our own classical correction, for a charge and its mirror image with the calculated dipole, takes out the repulsion of the hole's periodic images. Charges are Bader's, from critic2, and count the hole's own. They're only a rough guide to a shift, since a hole makes its atom's basin swell, and the border between two atoms of one element moves easily. So a species' gain of Bader electrons overstates what the hole draws from the slab, most of all where its atom is bonded to the surface. A bond here is a distance within about 0.4 Å of the sum of two covalent radii.", "scale": "The calculation gives only differences, so each functional is made to match one measured line of each element, which no shift depends on: F 1s at 694.31 eV in HF gas (as given by Beach, 1985); Ta 4f7/2 at 21.6 eV from the Fermi level in tantalum (as given by the X-Ray Data Booklet).", "known_errors": "Our lab check was on faces of metals, clean and with atoms or small molecules. r²SCAN missed 19 measured shifts of the substrate's own top atoms by 0.07 eV on average, or 20% of their mean size (RPBE by 0.06 eV and PBEsol by 0.06 eV), and by 0.1 at most, and had the right sign in 15 of the 15 of 0.2 eV or more. It missed 34 binding energies by 0.20 eV on average, or 0.05% (RPBE by 0.26 eV and PBEsol by 0.27 eV), and by 0.7 at most. In a change of those from one species or surface to another it missed by 0.29 eV, or 23% of the changes' mean size. That met our own marks. It had no case like this one, with such a species on this sort of substrate, so these values' errors may be larger. On the molecules by which we chose the PAW files, r²SCAN's shifts differed on average from those of all-electron PySCF, whose whole core relaxes, by 0.03 eV for F (3%; 8 molecules; 0.01 eV in the final-state part alone) and 0.19 eV for Ta (6%; 3 molecules; 0.07 eV in the final-state part alone). In tests on Al, Cu or Ru, a line moved by 0.02 eV on average and 0.07 at most with the holes twice as far apart, at the same coverage (6 holes, in PBEsol); by 0.01 eV on average and 0.02 at most with a finer k-mesh (6 holes, in PBEsol); by 0.04 eV on average and 0.14 at most with a cutoff of 600 eV and exact projectors (6 holes, in r²SCAN). At the top of a tall species the holes' distance moved one by 0.11 eV. No thicker slab of a metal was tested. No shift of a surface species from a free molecule was checked against measurements, and such a one also has the error of the face's vacuum level. The lines are for this coverage, and include the field of the species in the other cells. In three PBEsol tests outside metals, a quarter of the coverage moved a line by 0.14 to 0.37 eV, or 14 to 27% of the species' change to the vacuum level. A line also depends on its structure: bonds 0.02 Å shorter moved one molecule's Hf 4f by 0.22 eV.", "substrate": {"about": "Its own lines are of a hole in a supercell of 64 atoms of the bulk crystal, at the slab's calculated lattice. The scales' crystals have lattices of their own, so even a pure metal's line can differ a little from the one that sets its scale.", "binding_energy_eV": {"Ta 4f7/2": {"r²SCAN": 21.57, "RPBE": 21.57, "PBEsol": 21.57}}, "clean_face's_work_function_eV": {"r²SCAN": 4.89, "RPBE": 4.66, "PBEsol": 4.88}, "work_function_with_the_species_in_r²SCAN_eV": 4.8}, "lines": [{"line": "F 1s", "atom": "F1", "which_is": "F, bonded to 3 Ta of the surface", "atoms_like_it_with_itself": 1, "bond_lengths_ang": {"surface Ta": [2.23, 2.23, 2.25]}, "height_over_the_clean_face's_outermost_heavy_atom_ang": 1.4, "binding_energy_eV": {"r²SCAN": 685.34, "RPBE": 685.28, "PBEsol": 685.39}, "shifts": [{"from": "free HF's F bonded to H", "eV": {"r²SCAN": -4.08, "RPBE": -4.37, "PBEsol": -4.03}, "initial-state_part_in_r²SCAN_eV": 1.52, "final-state_part_in_r²SCAN_eV": -5.6}], "in_r²SCAN": {"bader_charge_without_and_with_the_hole_e": [-0.79, -0.1], "species'_gain_of_bader_electrons_with_the_hole": 0.31, "correction_for_the_hole's_images_already_included_eV": 0.0}}, {"line": "Ta 4f7/2", "atom": "Ta2", "which_is": "surface Ta bonded to H and 10 Ta, and to F of the species", "atoms_like_it_with_itself": 1, "bond_lengths_ang": {"H": [2.05], "Ta": "2.79 to 3.30", "species F": [2.23]}, "height_over_the_clean_face's_outermost_heavy_atom_ang": 0.0, "binding_energy_eV": {"r²SCAN": 22.23, "RPBE": 22.19, "PBEsol": 22.19}, "shifts": [{"from": "the substrate's own line", "eV": {"r²SCAN": 0.66, "RPBE": 0.62, "PBEsol": 0.62}, "initial-state_part_in_r²SCAN_eV": 0.77, "final-state_part_in_r²SCAN_eV": -0.11}], "in_r²SCAN": {"bader_charge_without_and_with_the_hole_e": [0.33, -0.35], "correction_for_the_hole's_images_already_included_eV": 0.0}}, {"line": "Ta 4f7/2", "atom": "Ta3", "which_is": "surface Ta bonded to H and 10 Ta", "atoms_like_it_with_itself": 2, "bond_lengths_ang": {"H": [2.01], "Ta": "2.77 to 3.30"}, "height_over_the_clean_face's_outermost_heavy_atom_ang": 0.0, "binding_energy_eV": {"r²SCAN": 21.92, "RPBE": 21.9, "PBEsol": 21.9}, "shifts": [{"from": "the substrate's own line", "eV": {"r²SCAN": 0.35, "RPBE": 0.33, "PBEsol": 0.33}, "initial-state_part_in_r²SCAN_eV": 0.43, "final-state_part_in_r²SCAN_eV": -0.08}], "in_r²SCAN": {"bader_charge_without_and_with_the_hole_e": [0.09, -0.61], "range_of_the_like_atoms'_initial-state_shifts_from_this_one_eV": [0.0, 0.14], "correction_for_the_hole's_images_already_included_eV": 0.0}}, {"line": "Ta 4f7/2", "atom": "Ta4", "which_is": "surface Ta bonded to 10 Ta, and to F of the species", "atoms_like_it_with_itself": 2, "bond_lengths_ang": {"Ta": "2.80 to 3.32", "species F": [2.25]}, "height_over_the_clean_face's_outermost_heavy_atom_ang": 0.1, "binding_energy_eV": {"r²SCAN": 22.22, "RPBE": 22.19, "PBEsol": 22.2}, "shifts": [{"from": "the substrate's own line", "eV": {"r²SCAN": 0.66, "RPBE": 0.62, "PBEsol": 0.63}, "initial-state_part_in_r²SCAN_eV": 0.8, "final-state_part_in_r²SCAN_eV": -0.14}], "in_r²SCAN": {"bader_charge_without_and_with_the_hole_e": [0.1, -0.56], "correction_for_the_hole's_images_already_included_eV": 0.0}}], "agreement_of_the_functionals": {"shifts_whose_sign_they_agree_on": 4, "shifts_whose_sign_they_disagree_on": 0, "their_mean_span": "0.11 eV, or 8% of the shifts' mean size"}, "clean_face's_top_atoms'_binding_energies_in_r²SCAN_eV": ["Ta bonded to 10 Ta, 0.0 Å deep: 21.91", "Ta bonded to 14 Ta, 2.2 Å deep: 21.58"], "structure": {"about": "In Å, with z along the outward normal. The atoms with lines are numbered, and the rest of the species and the slab's nearest atoms follow.", "cell_ang": [[11.41, 0.0, 0.0], [-3.803, 10.757, 0.0], [0.0, 0.0, 19.0]], "atoms": ["F1 0.00 0.00 0.00", "Ta2 1.43 -1.05 -1.35", "Ta3 4.24 -1.04 -1.39", "Ta4 -1.49 -1.02 -1.34", "H 2.88 -0.05 -0.29", "Ta 0.36 1.73 -1.35", "Ta 3.27 -2.36 -3.63", "Ta 5.16 0.34 -3.63", "Ta 2.31 0.33 -3.61", "Ta -0.55 0.34 -3.59", "Ta 2.33 -3.71 -1.38", "Ta -2.44 -2.35 -3.63", "Ta 0.41 -2.36 -3.63", "Ta -4.31 -1.01 -1.38", "Ta -0.52 -3.69 -1.41", "Ta 5.20 -3.73 -1.39", "Ta 3.26 1.66 -1.36", "Ta -2.54 1.73 -1.42", "Ta 6.12 -2.35 -3.63", "Ta -3.38 -3.67 -1.40", "Ta -3.40 0.34 -3.63", "Ta 6.08 1.70 -1.40"]}, "run_times": ["the ground state of a slab in VASP, in PBEsol and then RPBE and then r²SCAN (66 atoms): 1,966 s on 16 vCPUs (Intel Xeon).", "a core hole of a slab in VASP, in PBEsol and then RPBE and then r²SCAN, 4 runs (66 atoms): 1,803 to 2,077 s each on 16 vCPUs (AMD EPYC, Intel Xeon)."]}